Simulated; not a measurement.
{"formula": "CsGeB3O7", "space_group": "Pna2_1", "property": "an insulator's quasiparticle gap, with spin–orbit coupling", "method": {"name": "G₀W₀ with spin–orbit coupling, starting from the crystal as relaxed in r²SCAN", "program": "dft", "run_in": "G₀W₀ with spin–orbit coupling", "as_run": ["G₀W₀ from r²SCAN, by the DFT code, on the structure that r²SCAN relaxed in the DFT code, with the screening's full dependence on frequency and without phonons. Each band edge is then moved as spin–orbit coupling moves it in r²SCAN."], "by_quantity": ["band gap, least direct gap: G₀W₀ from r²SCAN, plus r²SCAN's shift by spin–orbit coupling"], "in_general": "One step of many-body perturbation theory corrects the band edges, usually r²SCAN's. With elements beyond Ni, each then moves as spin–orbit coupling moves it in r²SCAN. Excitons and phonons are left out. On 23 heavy-atom crystals it missed measured gaps by 0.2 eV on average and 0.9 at worst, mostly too wide. Beyond those, CsF's was 0.8 too narrow. Copper's filled d levels make gaps about 1 eV too narrow, probably partly because our basis is incomplete. The DFT code calculates the quasiparticle levels, and r²SCAN's with and without the coupling. Our own scripts extrapolate the first in plane waves and k-points, interpolate them onto the crystal's denser bands, and add the coupling's effect.", "caveats": ["Leaving out phonons usually makes such a gap too wide, but G₀W₀ itself can fall short here, and the two errors then partly cancel: against measured gaps with the phonons' narrowing removed, G₀W₀ from r²SCAN was 0.3 eV too narrow in MgO and 0.9 in LiF.", "No parameter was fitted to measurement, but r²SCAN is G₀W₀'s usual start here because it came nearest to measured gaps in tests, which may have included this crystal."]}, "notes": ["G₀W₀ from r²SCAN, by the DFT code, on the structure that r²SCAN relaxed in the DFT code, with the screening's full dependence on frequency and without phonons. Each band edge is then moved as spin–orbit coupling moves it in r²SCAN.", "Leaving out phonons usually makes such a gap too wide, but G₀W₀ itself can fall short here, and the two errors then partly cancel: against measured gaps with the phonons' narrowing removed, G₀W₀ from r²SCAN was 0.3 eV too narrow in MgO and 0.9 in LiF."], "values": {"band_gap_by_G₀W₀_plus_r²SCAN's_shift_by_spin–orbit_coupling_in_eV": 8.32, "least_direct_gap_by_G₀W₀_plus_r²SCAN's_shift_by_spin–orbit_coupling_in_eV": 8.32, "excess_of_the_least_direct_gap_over_the_band_gap_by_G₀W₀_plus_r²SCAN's_shift_by_spin–orbit_coupling_in_eV": 0}, "structure": {"cell": {"a": 9.58, "b": 9.855, "c": 7.018}, "sites": [["Cs", "4a", 0.0035, 0.1723, 0], ["Ge", "4a", 0.2275, 0.3891, 0.4876], ["B", "4a", 0.0411, 0.718, 0.9531], ["B", "4a", 0.1517, 0.5644, 0.1919], ["B", "4a", 0.1733, 0.509, 0.8612], ["O", "4a", 0.0744, 0.6741, 0.1477], ["O", "4a", 0.0932, 0.6159, 0.8129], ["O", "4a", 0.1043, 0.8507, 0.9147], ["O", "4a", 0.1095, 0.2625, 0.4307], ["O", "4a", 0.1856, 0.5459, 0.3802], ["O", "4a", 0.1997, 0.4767, 0.0523], ["O", "4a", 0.2356, 0.4222, 0.7346]], "relaxed_in": "r²SCAN", "starting_structure": "a measured one from the Crystallography Open Database"}, "notes_on_the_results": {"notes": ["Band gap in G₀W₀, with spin–orbit coupling: 8.32 eV, direct, at Γ. Other k-points, in another valley or along a flat band, lie so near an edge in energy that whether the gap is direct is too close to tell. Without the coupling the band gap is 8.32 eV. The steps and the error that follow are of that gap.", "In r²SCAN, G₀W₀'s two edge states lie 5.52 eV apart. With bare exact exchange in place of r²SCAN's exchange and correlation they would lie 15.5 eV apart, so screening takes back 7.2 eV. The quasiparticles' weights Z are 0.80 at the top and 0.87 at the bottom.", "Convergence: 12 k-points, with the screening and the empty bands cut off at 100 eV, give an unconverged 7.85 eV. Extrapolating the mesh, from 4 and 12 points, changes that by −0.01 eV. Extrapolating the basis, by runs with harder PAW files and cutoffs of up to 260 eV on a coarser mesh, and by a remainder that is fitted to higher cutoffs in small cells, changes it by +0.48 eV. The numerical error is about ±0.09 eV, mostly from the basis."], "on_the_method": {"caveats": ["The numerical error is about ±0.09 eV, mostly from the basis."], "uncertainty_of_the_calculation": {"band gap": "0.09 eV"}}}, "run_times": {"this_calculation": ["G₀W₀@r²SCAN quasiparticle energies with their ground state, 2 runs (48 atoms): 92 s (2 k-points, 1,767 bands, 105 eV screening cutoff) and 1.8 min (4 k-points, 1,653 bands, 100 eV screening cutoff) on 16 vCPUs.", "G₀W₀@r²SCAN quasiparticle energies with their ground state, 3 runs (48 atoms): from 2.1 min (2 k-points, 3,337 bands, 165 eV screening cutoff) to 5.8 min (2 k-points, 6,456 bands, 260 eV screening cutoff) on 60 vCPUs (AMD EPYC), summing to 11 min.", "G₀W₀@r²SCAN quasiparticle energies with their ground state (48 atoms, 2 k-points, 1,653 bands, 100 eV screening cutoff): 3.5 min on 4 vCPUs (Intel Xeon).", "r²SCAN single point with band energies (48 atoms, 16 k-points, bands at 4 k-points): 15 s on 16 vCPUs (AMD EPYC).", "r²SCAN+SOC single point with band energies (48 atoms, 16 k-points, with a search for the band edges over many further k-points): 1.9 min on 16 vCPUs (Intel Xeon).", "Together these used 13 vCPU-hours."]}}